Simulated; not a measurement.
{"fragment": "NiCl2", "formula": "NiCl2", "covered_by": "N(CH3)2*, 4 in the cell, or 3.5 a nm²", "face": "NiSi(111)", "about": "Part of a network of reactions for the thermal atomic layer deposition of NiSi on itself. The slab was cut from the crystal at rev-vdW-DF2's lattice (a = 5.156, b = 3.364, c = 5.600 Å), and is 8.2 Å thick, with its lowest 57% of atoms held and Ni and Si outermost. In rev-vdW-DF2 it had the lowest surface energy, by only 1 to 3%, of 39 endings of 9 low-index faces that aren't polar, each in its smallest cell, at chemical potentials midway between those of the film's equilibria with its two neighbouring solids. In rev-vdW-DF2's tests of this slab with Cl, CO and an adatom, a finer k-mesh than the energies' moved an energy of adsorption by up to 0.01 eV (0.8%), a wider cell (where the site was the same) by 0.009 eV (0.7%), and more held layers by 0.03 eV (2.3%), where the percentages are of those energies' mean size.", "method": "Plane-wave PAW DFT in our DFT code. rev-vdW-DF2 made the structures and vibrations, from starts that learned potentials proposed, and r²SCAN+rVV10, optB88-vdW and RPBE are single points on those structures. optB88-vdW is close kin to rev-vdW-DF2, so their agreement shows little. RPBE has no dispersion, so it binds large fragments too weakly, to the slab and to each other. A star marks what is adsorbed. Energies are electronic, with no zero-point energy unless they say so. PET-MAD ran with D3 dispersion. The slab is Ni42Si48, with its lowest 51 atoms held, in a cell of 1.16 nm² by 25 Å, with a dipole correction. Its k-mesh is 2×2 shifted for structures and 3×3 shifted for energies, which are extrapolated from a Gaussian smearing of 0.2 eV. Each energy had a search for lower electronic states. rev-vdW-DF2's also tested for a magnet, and the other methods have spin only where it found one. In a bond or a structure the slab's atoms are marked (s) and the layer's (l), and z is from the slab's highest atom under the layer alone. Atoms count as bonded within 1.22 times the sum of their covalent radii plus 0.1 Å, and hollows of different stacking aren't told apart. Wavenumbers are with the slab held still, so by the reduced mass the stretch of a bond to one of its atoms is too low, by up to about half where that atom is much the lighter. The layer is held still too, so the stretch of a heavy atom's bond to one of its light atoms can be several times too low. The layer's copies are spectators, and whatever the equation names is added to them. Every structure has that same count, which stay whole on the slab but are arranged anew, and its energy is taken against the layer alone, as its own search arranged it, which needn't be the lowest way. What is added can squeeze the spectators into the rest of a small cell, which can cost more than on a wide face at this coverage. Only a metal atom that is added, bare or in a complex, may bond to spectators, and not if one of its ligands is their like. Any other bond to one counts as another species, and so as another step. Whether such a layer would form, or last at a process's temperature, isn't tested here.", "the_layer_alone_in_rev-vdW-DF2": {"copies_by_their_bonds": {"N to 1 Si": 4}}, "known_errors": ["Against 9 binding energies of H, O and small molecules on Ru, Rh and Ir, derived from measurements, the mean absolute error was 0.33 eV (29% of the mean size) in rev-vdW-DF2, 0.49 (43%) in r²SCAN+rVV10, 0.33 (29%) in optB88-vdW and 0.29 (25%) in RPBE. In rev-vdW-DF2, all of them were too strong. RPBE's error is mostly that of NH₃ and two alkanes, which it binds too weakly or not at all. In rev-vdW-DF2, 7 differences between them of over 0.2 eV (0.61 on average) were 25% off, and 100% had the right sign. So rev-vdW-DF2 missed our pass mark (0.2 eV and 25%, with differences under 50% off and 85% right in sign). Trends between faces are barely tested. No measured case had a halogen, a precursor or a large ligand, or was on Mo or a compound.", "In all 26 whole reactions that were checked against tabulated enthalpies (of metal halides, carbonyls and RuO₄), all four methods put the way from the gaseous precursor to the film too far uphill, by a mean 1.6 to 1.9 eV a molecule (47% to 57% of the mean size). Their spread doesn't show this error, and how it's shared among the steps is unknown.", "That check is of clean faces. Among spectators only two values were checked, water's binding among O on Ru and CO's barrier to burning among O on Rh (with 0.44 of a layer, against the measured 0.5), and the mean absolute error was 0.18 eV (20% of the mean size) in rev-vdW-DF2, 0.33 (37%) in r²SCAN+rVV10, 0.18 (21%) in optB88-vdW and 0.27 (30%) in RPBE. These are too few for a pass.", "A lower arrangement may exist. A fragment that is no step's reactant has seldom had such a start.", "Of 161 random states and tops on covered faces, a search twice as long from another seed found one lower by over 0.1 eV for 29 (18%), by 1.12 eV at most, and only a higher one for 25. It found one for 1 of the 2 that had none.", "In 14 random cases with no spin in the narrower cells, VASP's r²SCAN+rVV10 gave the saddles' heights over their two ends within 0.008 eV of this program's on average (1.0% of their mean size), and 0.04 eV at worst."], "search": "The learned potential PET-MAD relaxed 56 starts, and then 32 changes to the lowest. The starts brought the free molecule down onto the layer or into a hole in it, or took its poses from the clean face, so a lower form may lie behind a barrier. Some were set aside, as it broke up (8 starts); one of the slab's atoms left its site (1 start). Another learned potential relaxed the lowest again. DFT relaxed 5 of the proposed structures.", "reaction": "NiCl2(g) → NiCl2*", "its_energy_eV": {"covered": {"rev-vdW-DF2": -3.37, "r²SCAN+rVV10": -3.25, "optB88-vdW": -3.31, "RPBE": -1.44, "range": "1.93 eV, 68% of their mean size (0.12 eV without RPBE)", "signs": "agree"}, "clean": {"rev-vdW-DF2": -4.15, "r²SCAN+rVV10": -4.05, "optB88-vdW": -4.03, "RPBE": -2.95}}, "rise_from_the_clean_face_eV": {"rev-vdW-DF2": 0.77, "r²SCAN+rVV10": 0.81, "optB88-vdW": 0.72, "RPBE": 1.5, "range": "0.78 eV, 82% of their mean size (0.09 eV without RPBE)", "signs": "agree"}, "entrance": "PET-MAD pressed the molecule through the layer onto the slab and lifted it off in several ways, and DFT relaxed only the highest point of the lowest one or two, with the height of its centre held and springs that keep its bonds from stretching far, which can raise it. A point whose layer then moved by over 0.8 Å is passed over, so the easiest way in may be lower. It lay 5.5 Å from the slab, and at -0.85 eV against the free molecule in rev-vdW-DF2. So no clear barrier over the gas was seen, but the potential may hide one further in. The layer moved by up to 0.7 Å in that relaxation, so a point further in may lie higher.", "in_rev-vdW-DF2": {"bonded": "Ni to 2 Ni and 3 Si; Cl to 1 Ni; Cl to 1 Si", "bonded_on_the_clean_face": "Ni to 2 Ni and 3 Si; Cl to 1 Ni; Cl to 1 Si", "bonds_to_the_slab_Å": {"Ni1–Si(s)": [2.26, 2.33, 2.42], "Ni1–Ni(s)": [2.53, 2.58], "Cl2–Ni(s)": [2.51], "Cl3–Si(s)": [2.16]}, "own_bonds_Å": {"Ni1–Cl2": 2.22, "Ni1–Cl3": 2.56}, "bader_charge_e": -1.19, "bader_charges_e": {"Ni1": 0.02, "Cl2": -0.53, "Cl3": -0.69}, "work_function_eV": {"the_layer_alone": 3.69, "with_it": 4.02}, "to_the_nearest_spectators_Å": ["Cl2–H(l) 2.55", "Cl3–H(l) 2.57", "Ni1–H(l) 2.81"], "structure_Å": "Ni1 0.00 0.00 0.44; Cl2 -1.56 -0.18 2.00; Cl3 1.97 -0.37 2.02; Ni(s) 1.33 1.07 -1.42; Si(s) -0.72 1.90 -0.72; Si(s) -1.07 -1.78 -0.47; Ni(s) -2.46 0.24 -0.31; Si(s) 2.28 -0.62 -0.11; H(l) -1.94 2.07 3.14; H(l) 0.99 -2.39 3.28; H(l) 0.06 2.48 1.76"}, "doubts": ["Some of these results are doubtful; see the notes after them."], "notes_on_the_results": {"doubts": ["On PET-MAD 9 of 56 starts of NiCl2* broke up, so it may split where it reaches the slab, as most of those starts put it in a ready hole in the layer. Its state is only the lowest that stayed whole.", "On PET-MAD 30 of 112 starts of NiCl2* on the clean face broke up, so it may split as it lands. Its state is only the lowest that stayed whole."]}, "run_times": ["a search for a fragment's layers with the learned potential PET-MAD (162 atoms): 6,460 s on 16 vCPUs (AMD EPYC).", "anneals by molecular dynamics, and relaxations with a learned potential, and not DFT (126 atoms): 98 s on one shared H100.", "relaxations with a learned potential, and not DFT, 2 runs (126 to 129 atoms): 1 to 2 s each on one shared H100.", "rev-vdW-DF2 relaxation of a slab in our DFT code, 10 runs (126 to 129 atoms): 157 to 360 s each on 16 vCPUs (AMD EPYC, Intel Xeon).", "rev-vdW-DF2 single point on a slab in our DFT code, with a search for lower electronic states, 5 runs (126 to 129 atoms): 36 to 754 s each on 16 vCPUs (AMD EPYC, Intel Xeon).", "a search for a fragment's poses with the learned potential PET-MAD (93 atoms): 832 s on 16 vCPUs (AMD EPYC).", "a search for a fragment's poses among spectators with the learned potential PET-MAD (129 atoms): 1,114 s on 16 vCPUs (AMD EPYC).", "r²SCAN+rVV10 single point on a slab in our DFT code, with a search for lower electronic states, 3 runs (126 to 129 atoms): 167 to 539 s each on 16 vCPUs (AMD EPYC, Intel Xeon).", "optB88-vdW single point on a slab in our DFT code, with a search for lower electronic states, 3 runs (126 to 129 atoms): 53 to 104 s each on 16 vCPUs (AMD EPYC, Intel Xeon).", "RPBE single point on a slab in our DFT code, with a search for lower electronic states, 3 runs (126 to 129 atoms): 45 to 129 s each on 16 vCPUs (AMD EPYC, Intel Xeon).", "rev-vdW-DF2 force constants of an adsorbate by finite differences in our DFT code (129 atoms): 302 s on 16 vCPUs (AMD EPYC).", "rev-vdW-DF2 relaxation with a molecule's height held in our DFT code, with the learned potential PET-MAD choosing the steps, 2 runs (129 atoms): 507 to 1,176 s each on 16 vCPUs (AMD EPYC, Intel Xeon).", "rev-vdW-DF2 single point on a slab in our DFT code, with a search for lower electronic states (129 atoms): 424 s on 32 vCPUs (AMD EPYC).", "r²SCAN+rVV10 single point on a slab in our DFT code, with a search for lower electronic states (129 atoms): 580 s on 32 vCPUs (AMD EPYC).", "optB88-vdW single point on a slab in our DFT code, with a search for lower electronic states (129 atoms): 353 s on 32 vCPUs (AMD EPYC).", "RPBE single point on a slab in our DFT code, with a search for lower electronic states (129 atoms): 293 s on 32 vCPUs (AMD EPYC)."]}